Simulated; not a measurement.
{"title": "Selective deposition: binding and first reactions of Mo(NMe₂)₄ [tetrakis(dimethylamido)molybdenum] on TiN(111), with a full layer of O in the places of the next N, and H on one O in three", "notation": "A star marks what is bound to the surface. NMe₂ is dimethylamido.", "series": [{"series": "Selective deposition: Mo(NMe₂)₄ [tetrakis(dimethylamido)molybdenum] on each surface", "what_changes": "the surface"}, {"series": "Selective deposition: each precursor on TiN(111), with a full layer of O in the places of the next N, and H on one O in three", "what_changes": "the precursor"}], "method": {"slab": "The slab was cut from the bulk crystal, with 7 atomic layers, of which 4 are Ti. The lowest 3 are held at the bulk's places. A held layer of O covers its back. For this record DFT relaxed all but the 48 held atoms of the slab's 112 (Ti₄₈N₃₆H₄O₂₄), in a periodic cell of 10.35 by 10.35 Å at 120° (0.93 nm²) that is 32.5 Å high.", "dft": "Plane-wave PAW DFT, with a cutoff of 540 eV (around which the plane waves fade out), a 3×3 mesh of k-points shifted from Γ by 0.5 and 0.5 of a step, Gaussian smearing of 0.2 eV and a dipole correction. Each gas is one molecule in a box, at the same cutoff. Structures were converged on r²SCAN+rVV10's own forces, to 0.03 eV/Å unless a doubt says otherwise, by our optimiser, in which a learned potential only chooses the next point. Each energy is then a single point with a search for lower electronic states, magnetic ones included. The values in optB88-vdW, rev-vdW-DF2 and RPBE are such single points on r²SCAN+rVV10's structures, and not those methods' own minima or saddles. RPBE has no dispersion term, so can put a state that dispersion binds, as it does a large adsorbed molecule, far too high.", "search_for_poses": "Poses of the whole molecule were proposed by the learned potential PET-MAD-S 1.6.0 and another learned potential, from 240 starts and by brief heating. DFT relaxed 7 of the lowest. The bound state is the lowest that stayed whole, of those and of the reactions' own starts, and a lower one may exist.", "search_for_reactions": "The sorts of reaction were chosen by rule, from the molecule's groups and the face's sites. Each was searched with the potential PET-MAD (PET-MAD-S 1.6, learned from r²SCAN without spin), with D3(BJ) added, from many docked starts at a few sites of each kind and from the lowest poses, by climbing from half-made bonds and by driving them. DFT followed the likeliest paths of the likeliest sorts, going by their tops and by how firmly their products are held. A product is its own path's, where one was joined, and a lower one may lie at another site. No barrier was searched for between the gas, the bound state and a path's own start. A lower path, or another reaction altogether, may exist.", "warnings": "The optimiser's points go through the program's interface for dynamics, which can warn of a trajectory's energy whenever the search jumps to an unrelated structure. A real change of electronic state at a given structure shows against its single point, and is then listed as a doubt.", "states": "All of these are r²SCAN+rVV10's, unless a key names another method. An atom's number is its place in the cell, and a bonded neighbour is any atom within about 1.3 times the sum of the covalent radii, which at a saddle can be a mere contact. An imaginary wavenumber is from DFT's curvature along a direction that the optimiser's model gave, so its size is a lower limit. Atoms' moments are Hirshfeld's. Where a molecule has no bound empty level, its LUMO is a state of its box. The dipole is the whole cell's, and is positive where its positive end is on top. Positions are those of the molecule and the atoms that hold it, with the vacuum along +z."}, "known_errors": ["This method's transition states missed our check against measurements: r²SCAN+rVV10 put 18 of 19, mostly of small molecules on silicon and metals, lower against the gas than experiments do, and was off by 0.38 eV on average (76% of their mean size, or 3.7 decades in a rate at 250 °C), and rev-vdW-DF2 by 0.30 eV (59%). A second check judged r²SCAN+rVV10's mean errors by pass marks that we fixed beforehand. Its measurements are mostly of small molecules, and its desorptions mostly of weakly bound ones, near 200 K. The 55 free-energy barriers to desorption from metals were 22% off, mostly too high, which passes, but is no better than guessing one value for all (rev-vdW-DF2 was 30% off, mostly too low, and misses). Without Au and Ag r²SCAN+rVV10's error is 32%, which would miss. The 31 on bare oxides and graphite were 18% off, which passes (rev-vdW-DF2 was 29% off, and misses). The 20 prefactors of desorption were 1.5 decades off, mostly too high, which only just passes, but is no better than guessing one value for all. The 16 free-energy barriers to a first reaction on metals were 26% off, mostly too low, which misses (rev-vdW-DF2 was 26% off, mostly too low, and misses). The 14 free-energy barriers to a layer's decomposition on metals were 51% off, mostly too high, which misses, and is no better than guessing one value for all (rev-vdW-DF2 was 50% off, and misses). The worst was four times too high, in a perfect layer that left its fragments no free site, and 3 more layers gave no value. The 10 chances that a precursor reacts at a collision were 4.2 decades off, too high in 8, which misses, and is no better than guessing one value for all (rev-vdW-DF2 was 4.0 decades off, too high in 8, and misses). About half of those references are our estimates from the dose that saturates a face, whereas the calculation is for its best site. The 12 chances that H₂ or CH₄ reacts at a collision with a metal were 1.6 decades off, too high in 12, which passes (rev-vdW-DF2 was 1.0 decades off, too high in 10, and passes). The 43 full layers' densities were 27% off, which misses. On metals the outcome was right for 42 of 43 molecules that react on heating, and 18 of 27 that leave whole, which misses. Another 5 of its slowest cases hadn't ended. No rate was checked for a precursor of Mo, Ru or Hf, on a native oxide, or for any precursor on a layer.", "In r²SCAN+rVV10, 39 bound states moved by 0.02 eV on average (1% of the binding), and by 0.2 eV at most. The tops of 34 fastest reactions moved by 0.11 eV (11% of the barrier): four were lower by 0.1 to 0.5 eV, and three were higher, the worst by 0.8 and 1.2 eV. Once a slower reaction's top fell by 0.5 eV, which made it the fastest. Both searches share their potentials and their rules for sites, so they can miss the same path.", "Outside the rates, energies are electronic ones, extrapolated to no smearing, with no zero-point, thermal or entropy terms and no spin–orbit coupling. They hold for this slab and coverage, and the slab's size wasn't varied for this case.", "The face is one ideal slab, without steps, defects or impurities other than any that its description names, and it carries one such molecule in each cell.", "These are calculated steps on ideal slabs, and no forecast of whether or where a film grows, even where the methods agree. A rule that we built on such steps called 22 of 50 published cases of selective deposition rightly (44%), where always saying “no selectivity” gets 25.", "Our oxidised TiN ends in a closed, ordered layer, in which each O is bonded to three Ti, with no terminal OH or open Ti. In r²SCAN+rVV10 at 250 °C, eight inhibitors reacted 3 to 26 decades more slowly on it than on our amorphous TiO₂, so a real, disordered oxide on TiN may be far more reactive."], "doubts": ["The full, ordered layer is an idealised ending.", "Some of these results are doubtful; see the notes after them."], "binding": {"value": {"quantity": "adsorption energy, which is negative where it binds. With its sign turned it's the barrier to desorption, if none lies in the way of adsorption", "eV": {"r²SCAN+rVV10": -1.16, "optB88-vdW": -1.32, "rev-vdW-DF2": -1.02, "RPBE": 0.36}, "agreement": "The slab's 3 methods with dispersion agree on the sign, and span 0.30 eV, or 26% of r²SCAN+rVV10's value. RPBE, without dispersion, has the opposite sign to r²SCAN+rVV10."}, "relaxed_poses_above_the_lowest_in_r²SCAN+rVV10_eV": "0.00 (it reacted), 0.05 (it reacted), 1.07, 1.07, 1.24, 1.26, 1.38. These are the relaxations' own energies, before any search for a lower magnetic state.", "held_by": "1 hydrogen bond between its N and the face's H", "shortest_distances_Å": {"its N to the face's H": 1.73}, "states": {"the surface alone": {"bonded_neighbours_Å": {"H86": "O85 0.96"}, "bader_charges_e": {"H86": 0.61}, "work_function_eV": 3.53, "dipole_e_Å": 1.23}, "the free molecule": {"bonded_neighbours_Å": {"Mo113": "N115 1.94, N142 1.94, N133 1.94, N124 1.94", "C132": "H136 1.09, H137 1.10, H135 1.10, N133 1.45", "N133": "C134 1.45, C132 1.45, Mo113 1.94"}, "bader_charges_e": {"Mo113": 1.87, "C132": 0.37, "N133": -1.13}, "homo_lumo_gap_eV": {"r²SCAN+rVV10": 1.8}}, "the bound molecule": {"bonded_neighbours_Å": {"H86": "O85 1.01", "Mo113": "N142 1.92, N115 1.93, N124 1.93, N133 1.99", "C132": "H136 1.09, H137 1.09, H135 1.10, N133 1.47", "N133": "C134 1.47, C132 1.47, Mo113 1.99"}, "bader_charges_e": {"H86": 0.62, "Mo113": 1.89, "C132": 0.33, "N133": -1.15, "sum over the atoms from the gas": 0.18}, "work_function_eV": 2.52, "dipole_e_Å": 1.74}}, "vibrations": {"method": "r²SCAN+rVV10, harmonic, with imaginary wavenumbers written as negative", "moving_atoms": "C8H25MoN4", "zero_point_energy_less_the_reactants_eV": 0.02, "wavenumbers_per_cm": [3091, 3089, 3088, 3088, 3086, 3086, 3083, 3083, 3039, 3036, 2996, 2990, 2985, 2982, 2975, 2973, 2953, 2947, 2945, 2943, 2941, 2937, 2898, 2894, 2641, 1503, 1501, 1496, 1496, 1485, 1484, 1481, 1479, 1478, 1474, 1471, 1467, 1461, 1458, 1455, 1452, 1449, 1441, 1441, 1436, 1422, 1420, 1417, 1412, 1259, 1257, 1254, 1234, 1178, 1170, 1156, 1154, 1152, 1140, 1138, 1129, 1103, 1098, 1094, 1081, 1053, 1051, 1042, 1037, 1035, 1034, 955, 946, 939, 899, 586, 574, 564, 535, 389, 371, 352, 351, 339, 294, 291, 260, 256, 253, 248, 236, 221, 218, 216, 211, 207, 198, 186, 159, 141, 113, 108, 102, 95, 83, 75, 73, 60, 49, 48, 42, 25, 23, 12]}, "positions_Å": "O85 7.76 7.46 15.39; H86 7.77 7.44 16.40; Mo113 8.75 6.86 19.43; C114 11.39 7.78 20.55; N115 10.51 7.65 19.40; C116 11.23 7.74 18.14; H117 11.87 8.77 20.57; H118 12.20 7.03 20.52; H119 10.83 7.65 21.47; H120 10.56 7.56 17.30; H121 12.04 6.99 18.11; H122 11.67 8.73 18.00; C123 9.30 4.11 20.52; N124 8.97 4.94 19.38; C125 9.29 4.29 18.12; H126 9.10 4.64 21.45; H127 10.35 3.80 20.51; H128 8.69 3.19 20.51; H129 8.65 3.42 17.95; H130 9.13 4.97 17.28; H131 10.34 3.97 18.10; C132 7.34 9.07 18.14; N133 7.47 7.60 18.10; C134 6.14 6.97 18.15; H135 6.84 9.40 19.07; H136 8.32 9.53 18.08; H137 6.75 9.42 17.29; H138 5.52 7.32 17.32; H139 5.62 7.21 19.09; H140 6.25 5.89 18.05; C141 6.94 6.51 21.79; N142 7.94 7.32 21.12; C143 8.11 8.61 21.77; H144 6.78 5.58 21.25; H145 5.98 7.04 21.87; H146 7.26 6.27 22.82; H147 8.83 9.22 21.22; H148 8.47 8.49 22.80; H149 7.16 9.17 21.82"}, "reactions": [{"sort": "exchange of its NMe₂ with the face's O–H", "equation": "O–H* + Mo(NMe₂)₄ → O–Mo(NMe₂)₃* + HNMe₂", "outcome": "DFT joined no sound path from the reactants to the product. Nor did it find a saddle near the proposed top.", "doubts": ["Some of these results are doubtful; see the notes after them."], "values": [{"quantity": "barrier, from the bound molecule to the constrained top", "eV": {"r²SCAN+rVV10": 0.08, "optB88-vdW": 0.07, "rev-vdW-DF2": 0.17, "RPBE": 0.8}, "agreement": "The slab's 3 methods with dispersion span 0.10 eV, about a value near zero."}, {"quantity": "energy of the constrained top, from the reactants apart", "eV": {"r²SCAN+rVV10": -1.08, "optB88-vdW": -1.25, "rev-vdW-DF2": -0.85, "RPBE": 1.16}, "agreement": "The slab's 3 methods with dispersion agree on the sign, and span 0.40 eV, or 37% of r²SCAN+rVV10's value. RPBE, without dispersion, has the opposite sign to r²SCAN+rVV10."}, {"quantity": "reaction energy with the by-product in the gas, from the reactants apart", "eV": {"r²SCAN+rVV10": -1.8, "optB88-vdW": -1.86, "rev-vdW-DF2": -1.59, "RPBE": 0.4}, "agreement": "The slab's 3 methods with dispersion agree on the sign, and span 0.27 eV, or 15% of r²SCAN+rVV10's value. RPBE, without dispersion, has the opposite sign to r²SCAN+rVV10."}], "states": [{"state": "the constrained top", "lengths_Å": {"H94–N115": 1.02, "Mo113–O93": 3.18, "O93–H94": 2.23, "Mo113–N115": 2.25}, "bonded_neighbours_Å": {"O93": "Ti83 2.00, Ti79 2.02, Ti82 2.04", "H94": "N115 1.02", "Mo113": "N142 1.90, N133 1.92, N124 1.93, N115 2.25", "N115": "H94 1.02, C114 1.47, C116 1.48, Mo113 2.25"}, "bader_charges_e": {"O93": -1.29, "H94": 0.45, "Mo113": 1.85, "N115": -1.11}, "work_function_eV": 1.91, "dipole_e_Å": 2.06}, {"state": "the surface after the step", "is": "a minimum", "lengths_Å": {"Mo113–O85": 2.17}, "bonded_neighbours_Å": {"O85": "Ti77 2.06, Ti76 2.06, Ti73 2.07, Mo113 2.17", "Mo113": "N115 1.95, N133 1.95, N124 1.99, O85 2.17, O99 2.19, O87 2.25"}, "bader_charges_e": {"O85": -1.32, "Mo113": 2.21}, "moments_muB": {"cell": 0.85, "O85": 0.02, "Mo113": 0.88}, "work_function_eV": 2.75, "dipole_e_Å": 1.63, "other_bonds_since_the_reactants": "O87–Mo113 and O99–Mo113 formed"}], "positions_Å": {"the constrained top": "Ti79 0.86 7.47 14.31; Ti82 -6.89 5.97 14.24; Ti83 -6.90 8.95 14.32; O85 -2.58 7.46 15.38; H86 -2.56 7.45 16.34; O93 -7.75 7.46 15.35; H94 -7.61 5.73 16.76; Mo113 -7.53 7.80 18.50; C114 -6.62 4.74 18.21; N115 -7.67 5.68 17.78; C116 -8.99 5.10 18.05; H117 -6.58 4.70 19.30; H118 -5.65 5.07 17.82; H119 -6.84 3.73 17.83; H120 -9.77 5.73 17.63; H121 -9.13 5.00 19.13; H122 -9.07 4.11 17.58; C123 -9.74 7.51 20.45; N124 -8.32 7.31 20.19; C125 -7.67 6.71 21.34; H126 -9.90 8.24 21.25; H127 -10.22 6.57 20.75; H128 -10.25 7.87 19.55; H129 -8.13 5.75 21.60; H130 -6.61 6.53 21.13; H131 -7.75 7.36 22.22; C132 -6.85 10.84 18.17; N133 -7.74 9.71 18.30; C134 -9.13 9.99 18.06; H135 -6.94 11.49 19.06; H136 -5.82 10.50 18.09; H137 -7.11 11.44 17.29; H138 -9.62 10.46 18.93; H139 -9.68 9.08 17.79; H140 -9.24 10.63 17.18; C141 -5.15 8.56 20.10; N142 -5.68 7.88 18.93; C143 -4.59 7.49 18.04; H144 -5.96 8.92 20.73; H145 -4.53 9.41 19.81; H146 -4.51 7.89 20.69; H147 -4.98 7.00 17.14; H148 -3.90 6.80 18.55; H149 -4.03 8.38 17.72", "the surface after the step": "Ti79 0.79 7.46 14.24; Ti82 3.48 5.88 14.25; Ti83 3.53 9.02 14.26; O85 7.74 7.52 15.37; O87 7.68 10.37 15.39; O93 2.59 7.46 15.38; H94 2.58 7.45 16.34; O99 5.25 8.96 15.40; Mo113 6.89 8.85 16.85; C114 9.57 7.95 17.97; N115 8.62 9.02 17.74; C116 9.17 10.31 18.11; H117 9.49 7.58 19.01; H118 10.59 8.31 17.80; H119 9.40 7.12 17.29; H120 10.11 10.46 17.55; H121 9.42 10.34 19.18; H122 8.47 11.11 17.89; C123 4.64 10.65 17.99; N124 5.95 10.04 18.15; C125 6.29 10.01 19.56; H126 4.21 10.45 17.01; H127 4.69 11.74 18.16; H128 3.94 10.27 18.74; H129 5.56 9.39 20.11; H130 7.27 9.58 19.71; H131 6.26 11.02 19.99; C132 4.77 7.19 18.18; N133 6.15 7.28 17.74; C134 6.81 6.00 17.88; H135 4.72 6.88 19.23; H136 4.26 8.14 18.07; H137 4.25 6.43 17.58; H138 6.92 5.75 18.95; H139 7.78 5.99 17.41; H140 6.21 5.22 17.40"}, "notes_on_the_results": {"doubts": ["Its top is no saddle, but a structure on the way that stands in for one, so it's rough."]}}], "other_sorts_that_were_searched": [{"sort": "a reaction in which the face's O–H bond parts", "equation": "Mo(NMe₂)₄ → MoC₈H₂₄N₄(H₂)*, with what it took from the face in brackets", "outcome": "It fell only from a start that lay far above the reactants."}], "rates": {"about": "Rates are by transition-state theory, from each named method's energies on r²SCAN+rVV10's structures, with a value for each temperature. The spread is the range of the methods' logarithms. rev-vdW-DF2 and optB88-vdW are close kin, so their agreement shows little. Gases are ideal, with their translation, rigid rotation, symmetry number and spin. Calculated vibrations are r²SCAN+rVV10's harmonic ones, of the whole molecule and of the surface's light atoms that it engages. A small imaginary one counts as real, and any under 50 cm⁻¹ is raised to that. Estimated vibrations come from a rule of ours, which turns a gas's rigid motions into soft vibrations and is fitted to calculated ones, so their prefactors are only typical ones. On 919 calculated states, most of them outside that fit, it misses the free energy's thermal part by 12% on average (about 13-fold in a rate at 280 °C), and by far more with bulky ligands, so it's shifted to match a like calculated state where there is one. Every site is taken to cover 0.2 nm², to match the calculated one, to ignore its neighbours and to trap each molecule that strikes it while it's empty. Desorption follows from that by detailed balance. “At once” marks a constant over kT/h, about 10¹³ s⁻¹, where this theory fails and no spread is given. A reaction's rate is how fast an unreacted site is converted for good, if that were its only reaction. A product can fall back until its by-product leaves, or until a further step uses it up, which is assumed to take a second. Only the time that a site spends unreacted is counted, so a rate can exceed that step's. The rate includes the wait for a molecule, so it can't exceed the collisions, and methods that all reach that limit may still differ on the barrier. Tunnelling, other conformers and a weakly bound molecule's free gliding are left out, so the spread isn't the whole error. These are single steps on an ideal face, and not rates of growth.", "celsius": [150, 250, 350, 450], "gas_pressure_Pa": 10, "log10_collisions_with_a_site_per_second": [4.2, 4.1, 4.1, 4.1], "the_whole_molecule": {"vibrations": "calculated", "entropy_of_adsorption_J_per_mol_K_at_250_C_and_1_bar": -193, "desorption": {"log10_prefactor_per_second_at_250_C": 18.0, "arrhenius_activation_energy_eV_at_250_C": {"r²SCAN+rVV10": 1.07, "rev-vdW-DF2": 0.93, "optB88-vdW": 1.23}, "log10_rate_constant_per_second": {"r²SCAN+rVV10": [5.2, 7.7, 9.3, 10.5], "rev-vdW-DF2": [6.9, 9.0, 10.4, 11.4], "optB88-vdW": [3.3, 6.1, 8.0, 9.4], "spread": [3.6, 2.9, 2.4, 2.0]}}, "log10_share_of_sites_taken_if_it_did_not_react": {"r²SCAN+rVV10": [-1.1, -3.5, -5.2, -6.4], "rev-vdW-DF2": [-2.7, -4.9, -6.3, -7.4], "optB88-vdW": [-0.1, -2.0, -3.9, -5.3], "spread": [2.6, 2.9, 2.4, 2.1]}}, "reactions": [{"equation": "O–H* + Mo(NMe₂)₄ → O–Mo(NMe₂)₃* + HNMe₂", "note": "A constrained structure stands in for its transition state, so its rate is rough.", "vibrations": "calculated and estimated", "over_its_transition_state_from_the_bound_molecule": {"log10_prefactor_per_second_at_250_C": 9.9, "arrhenius_activation_energy_eV_at_250_C": {"r²SCAN+rVV10": 0.13, "rev-vdW-DF2": 0.22, "optB88-vdW": 0.11}, "log10_rate_constant_per_second": {"r²SCAN+rVV10": [8.4, 8.6, 8.8, 9.0], "rev-vdW-DF2": [7.3, 7.8, 8.1, 8.4], "optB88-vdW": [8.5, 8.8, 9.0, 9.1], "spread": [1.2, 1.0, 0.9, 0.7]}}, "log10_chance_that_a_colliding_molecule_reacts_before_it_leaves": {"r²SCAN+rVV10": [0.0, 0.0, -0.6, -1.5], "rev-vdW-DF2": [-0.1, -1.3, -2.3, -3.1], "optB88-vdW": [0.0, 0.0, 0.0, -0.4], "spread": [0.1, 1.3, 2.3, 2.7]}, "log10_rate_per_site_per_second": {"r²SCAN+rVV10": [4.2, 4.1, 3.5, 2.6], "rev-vdW-DF2": [4.1, 2.9, 1.8, 1.0], "optB88-vdW": [4.2, 4.1, 4.1, 3.6], "spread": [0.1, 1.2, 2.3, 2.6]}}]}, "notes_on_the_results": {"doubts": ["The search for poses also met a reacted state (Mo(NMe₂)₄ → MoC₈H₂₄N₄(H₃)*, with what it took from the face in brackets) at about -2.2 eV in r²SCAN+rVV10, below the bound molecule and every product on the surface that is given. No path to it is given, so the molecule may be held more firmly than these values and rates suggest."]}, "run_times": ["placing of the adsorbate's starts, by geometry alone: 14 s on 4 vCPUs (Intel Xeon).", "relaxations with a learned potential, and not DFT, 2 runs (149 atoms): 5 to 55 s each on one shared H100.", "anneals by molecular dynamics, and relaxations with a learned potential, and not DFT, 2 runs (139 to 149 atoms): 54 to 60 s each on one shared H100.", "search for poses with the learned potential PET-MAD-S 1.6.0 and D3 (149 atoms): 1,839 s on 16 vCPUs (AMD EPYC).", "r²SCAN+rVV10 relaxation, with the learned potential PET-MAD choosing the steps, 12 runs (112 to 149 atoms): 139 to 1,273 s each on 16 vCPUs (AMD EPYC, Intel Xeon).", "r²SCAN+rVV10 single point, with a search for lower electronic states, 9 runs (112 to 149 atoms): 655 to 7,688 s each on 16 vCPUs (AMD EPYC, Intel Xeon).", "r²SCAN+rVV10 relaxation of a molecule in the DFT code, with the learned potential PET-MAD choosing the steps (37 atoms): 172 s on 16 vCPUs (AMD EPYC).", "r²SCAN+rVV10 single point of a molecule in the DFT code, with a search for lower electronic states (37 atoms): 112 s on 16 vCPUs (AMD EPYC).", "search for the step's paths with the learned potential PET-MAD and D3(BJ) (149 atoms): 6,513 s on 32 vCPUs (AMD EPYC).", "r²SCAN+rVV10 search for saddles and their ends in the DFT code, with the learned potential PET-MAD choosing the steps, 2 runs (149 atoms): 1,246 to 23,145 s each on 32 vCPUs (AMD EPYC).", "search for the lowest product with the learned potential PET-MAD and D3(BJ) (149 atoms): 764 s on 16 vCPUs (AMD EPYC).", "r²SCAN+rVV10 relaxation, with the learned potential PET-MAD choosing the steps, 2 runs (139 atoms): 618 to 2,019 s each on 32 vCPUs (Intel Xeon).", "r²SCAN+rVV10 single point, with a search for lower electronic states, 2 runs (139 atoms): 563 to 1,013 s each on 32 vCPUs (AMD EPYC, Intel Xeon).", "r²SCAN+rVV10 relaxation of a molecule in the DFT code, with the learned potential PET-MAD choosing the steps (10 atoms): 93 s on 8 vCPUs (Intel Xeon).", "r²SCAN+rVV10 single point of a molecule in the DFT code, with a search for lower electronic states (10 atoms): 86 s on 8 vCPUs (Intel Xeon).", "r²SCAN+rVV10 search near a path's top in the DFT code, with the learned potential PET-MAD choosing the steps (149 atoms): 546 s on 16 vCPUs (AMD EPYC).", "rev-vdW-DF2 single point, with a search for lower electronic states, 3 runs (112 to 149 atoms): 385 to 1,799 s each on 16 vCPUs (AMD EPYC, Intel Xeon).", "optB88-vdW single point, with a search for lower electronic states, 3 runs (112 to 149 atoms): 299 to 1,807 s each on 16 vCPUs (AMD EPYC, Intel Xeon).", "RPBE single point, with a search for lower electronic states, 3 runs (112 to 149 atoms): 316 to 1,310 s each on 16 vCPUs (AMD EPYC, Intel Xeon).", "rev-vdW-DF2 single point of a molecule in the DFT code, with a search for lower electronic states (37 atoms): 73 s on 16 vCPUs (AMD EPYC).", "optB88-vdW single point of a molecule in the DFT code, with a search for lower electronic states (37 atoms): 75 s on 16 vCPUs (AMD EPYC).", "RPBE single point of a molecule in the DFT code, with a search for lower electronic states (37 atoms): 64 s on 16 vCPUs (AMD EPYC).", "rev-vdW-DF2 single point of a molecule in the DFT code, with a search for lower electronic states (10 atoms): 15 s on 8 vCPUs (AMD EPYC).", "optB88-vdW single point of a molecule in the DFT code, with a search for lower electronic states (10 atoms): 14 s on 8 vCPUs (AMD EPYC).", "RPBE single point of a molecule in the DFT code, with a search for lower electronic states (10 atoms): 9 s on 8 vCPUs (AMD EPYC).", "rev-vdW-DF2 single point, with a search for lower electronic states (139 atoms): 332 s on 32 vCPUs (Intel Xeon).", "optB88-vdW single point, with a search for lower electronic states (139 atoms): 859 s on 32 vCPUs (Intel Xeon).", "RPBE single point, with a search for lower electronic states (139 atoms): 707 s on 32 vCPUs (Intel Xeon).", "r²SCAN+rVV10 force constants by finite differences in the DFT code, 11 runs (37 to 149 atoms): 557 to 5,735 s each on 16 vCPUs (AMD EPYC, Intel Xeon).", "r²SCAN+rVV10 force constants by finite differences in the DFT code, 7 runs (139 atoms): 2,035 to 5,803 s each on 32 vCPUs (AMD EPYC, Intel Xeon).", "r²SCAN+rVV10 force constants by finite differences in the DFT code (10 atoms): 250 s on 8 vCPUs (AMD EPYC)."]}